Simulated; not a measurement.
{"property": "core-level binding energies and their shifts (XPS)", "surface": "hydroxylated monoclinic ZrO₂(-111), with 4.5 bridging OH per nm²", "species": "What this step leaves on the surface.", "step": "Later ligand exchange, on hydroxylated monoclinic ZrO₂(-111), with 4.5 bridging OH per nm²: first Zr(NMe₂)₄ binds at O–H and loses NMe₂ as HNMe₂; then the grafted group loses NMe₂ as HNMe₂ to another O–H; and in this step the grafted group loses NMe₂ as HNMe₂ to another O–H", "equation": "O–H* + (O)₂Zr(NMe₂)₂* → (O)₃Zr(NMe₂)* + HNMe₂", "notation": "A star marks what is bound to the surface. The atoms before a grafted atom count the surface's hydrogens that its ligands have taken, and it may be bonded to more. NMe₂ is dimethylamido.", "molecules": ["Zr(NMe₂)₄, tetrakis(dimethylamido)zirconium (TDMAZ)", "HNMe₂, dimethylamine"], "structure_from": "r²SCAN+rVV10 in our DFT code relaxed it, after a search with a learned potential. In that functional the step's energy is +1.03 eV, where a negative one is downhill. That doesn't show that the step occurs, and the product may have lower forms.", "series": ["Core levels after a step on several surfaces: first Zr(NMe₂)₄ binds at X–H and loses NMe₂ as HNMe₂; then the grafted group loses NMe₂ as HNMe₂ to another X–H; and in this step the grafted group loses NMe₂ as HNMe₂ to another X–H, changing the surface", "Core levels after a step on hydroxylated monoclinic ZrO₂(-111), with 4.5 bridging OH per nm²: first ZrL₄ binds at O–H and loses L as HL; then the grafted group loses L as HL to another O–H; and in this step the grafted group loses L as HL to another O–H, changing the ligand L", "Core levels after a step on hydroxylated monoclinic ZrO₂(-111), with 4.5 bridging OH per nm²: first a precursor of Zr binds at O–H and loses NMe₂ as HNMe₂; then the grafted group loses NMe₂ as HNMe₂ to another O–H; and in this step the grafted group loses NMe₂ as HNMe₂ to another O–H, changing the rest of the precursor", "Core levels after a step on hydroxylated monoclinic ZrO₂(-111), with 4.5 bridging OH per nm²: Zr(NMe₂)₄ loses one NMe₂ after another, the first as it arrives from the gas, changing the number of ligands already lost"], "slab": "The slab was cut from the bulk crystal, with 3 trilayers, of which the lowest is held. Water was split on it, at places that were sought with the learned potential PET-MAD and ranked in r²SCAN+rVV10. Its back has the same ending, which is held too. Here its cell has 78 O, 37 Zr, 15 H, 2 C and N in all, on 1.33 nm², which makes 0.75 of the added species per nm². Every OH bridges two Zr, whereas half of those on the like face of HfO₂ are terminal, so the two differ in their sites as well as their cation.", "definition": "A binding energy is the energy that takes one electron out of that atom's core shell, with the other electrons relaxed and the nuclei held, as in the main line of an X-ray photoelectron spectrum (XPS). It counts from the clean face's vacuum level, with the substrate's own lines held where they are on the clean face, as spectra are aligned in practice. A measured spectrum counts from the sample's Fermi level, and so lies several eV lower, so it's the distances between the lines here, the substrate's included, that compare with one. A shift is this line less the other, so that a positive one is a higher binding energy. Its initial-state part is the change in the depth of the shell's Kohn–Sham level without a hole, and its final-state part is the rest, which is negative where the hole is better screened. Satellites, multiplets and vibrations are left out.", "method": "Plane-wave PAW DFT in VASP 6.6.1, in r²SCAN, HSE06 and PBEsol, all on that one structure, with a cutoff of 450 eV, real-space projectors, Gaussian smearing of 0.05 eV, the Γ point, and the Coulomb kernel cut off across the vacuum. The PAW files are O, Zr_sv, H, C and N_GW. Each energy is the difference of two self-consistent total energies, with and without the hole (ΔSCF). The hole is spherical and has no spin, and the rest of the core is frozen. The runs have no spin. The electron leaves the slab. Our own classical correction turns the thin slab, with a hole in every cell, into a thick solid with one hole. It treats the hole as a charge in a layered dielectric (after Komsa and Pasquarello, Phys. Rev. Lett. 110, 095505, 2013), whose permittivity is the slab's own answer to a field in r²SCAN. With a hole the bands' fillings are held, with few or no empty bands, so VASP's warnings of too few bands and of their order are expected. The energy is minimised until a step gains under 3 meV, or for at most 16 steps (twice, if those still gain over 30), in PBEsol from the ground state's orbitals, and then in each other functional from the last one's. That aims at the state which grows out of the ground state, though where the hole pulls an empty level down, electrons can drift into it. Charges are Bader's, from critic2, and count the hole's own. They're only a rough guide to a shift, since a hole makes its atom's basin swell, and the border between two atoms of one element moves easily. So a species' gain of Bader electrons overstates what the hole draws from the slab, most of all where its atom is bonded to the surface. A bond here is a distance within about 0.4 Å of the sum of two covalent radii.", "scale": "The calculation gives only differences, so each functional is made to match one measured line of each element, which no shift depends on: Zr 3d5/2 at 178.8 eV from the Fermi level in zirconium (as given by the X-Ray Data Booklet), with HSE06 made to match r²SCAN on ZrCl4 gas instead; N 1s at 405.52 eV in NH3 gas (as given by Jana and Herbert, 2023); C 1s at 290.84 eV in CH4 gas (as given by Wang and Chong, 2025); O 1s at 539.9 eV in H2O gas (as given by Ozaki et al., 2016). ", "known_errors": "Our lab check was on OH, water and small molecules on oxides, half of them on TiO₂. r²SCAN missed 14 measured shifts between two lines of one element in one sample by 0.30 eV on average, or 11% of their mean size (HSE06 by 0.31 eV and PBEsol by 0.29 eV), and by 1.1 at most, and had the right sign in 14 of the 14 of 0.2 eV or more. It missed 4 distances between lines of unlike elements by 0.34 eV on average, or 0.16% (HSE06 by 0.26 eV and PBEsol by 0.53 eV), and by 0.5 at most. That met our own marks. It had no case like this one, with such a species on this sort of substrate, so these values' errors may be larger. A transition metal's own line in a compound is less sure: r²SCAN missed 6 measured shifts of Ti, Cr, Fe and Co between gases by 0.45 eV on average, or 18% (HSE06 by 0.30 eV). The scale of Zr is set in a metallic crystal, and carries over to other materials less well. On such scales r²SCAN's binding energies of gases were off from measurements by -0.1 to +0.1 eV for Sn, -1.2 to -0.3 eV for Ti, -1.1 to -0.3 eV for Cr, +0.3 to +0.4 eV for Fe and +0.2 to +0.9 eV for Co (at most 0.3%), and no other element was tested. A distance between such a line and another element's has that error too, and shifts between like compounds should be surer. On the molecules by which we chose the PAW files, r²SCAN's shifts differed on average from those of all-electron PySCF, whose whole core relaxes, by 0.05 eV for Zr (2%; 4 molecules; 0.05 eV in the final-state part alone), 0.04 eV for N (1%; 8 molecules; 0.02 eV in the final-state part alone), 0.05 eV for C (1%; 10 molecules; 0.03 eV in the final-state part alone) and 0.03 eV for O (2%; 8 molecules; 0.05 eV in the final-state part alone). In tests on a few insulators and semiconductors, a line moved by 0.03 eV on average and 0.16 at most with the holes twice as far apart, at the same coverage (21 holes, in PBEsol); by 0.03 eV on average and 0.10 at most with a thicker slab (9 holes, in PBEsol); by 0.01 eV on average and 0.08 at most with a finer k-mesh (15 holes, in PBEsol); by 0.03 eV on average and 0.13 at most with a cutoff of 600 eV and exact projectors (9 holes, in r²SCAN). Between our thin slabs of one compound, the distance of the substrate's own lines from each other varies by up to about 0.4 eV (0.7 in SrTiO₃). No shift of a surface species from a free molecule was checked against measurements, and such a one also has the error of the face's vacuum level. The lines are for this coverage, and include the field of the species in the other cells. In three PBEsol tests outside metals, a quarter of the coverage moved a line by 0.14 to 0.37 eV, or 14 to 27% of the species' change to the vacuum level. A line also depends on its structure: bonds 0.02 Å shorter moved one molecule's Hf 4f by 0.22 eV.", "not_calculated": "The lines of 1 further sort of atom in or beside the species.", "substrate": {"about": "Its own lines are of a hole on one atom near the clean slab's middle, which is only 5 Å under its outermost atoms, moved by their initial-state shifts to the mean of that element's atoms there.", "binding_energy_eV": {"Zr 3d5/2": {"r²SCAN": 186.1, "HSE06": 186.12, "PBEsol": 185.78}, "O 1s": {"r²SCAN": 534.66, "HSE06": 534.63, "PBEsol": 534.83}}, "standard_deviation_of_those_atoms'_levels_in_r²SCAN_eV": {"Zr": 0.05, "O": 0.22}, "electronic_permittivity_in_the_slab's_middle_in_r²SCAN": 4.9, "change_of_the_vacuum_level_from_the_clean_face's_in_r²SCAN_eV": 0.19}, "lines": [{"line": "Zr 3d5/2", "atom": "Zr1", "which_is": "Zr in C2H6NZr, bonded to N, and to 4 O of the surface", "atoms_like_it_with_itself": 1, "bond_lengths_ang": {"N": [2.05], "surface O": [1.9, 1.99, 2.09, 2.74]}, "height_over_the_clean_face's_outermost_heavy_atom_ang": 0.8, "binding_energy_eV": {"r²SCAN": 184.98, "HSE06": 184.97, "PBEsol": 184.74}, "shifts": [{"from": "the substrate's own line", "eV": {"r²SCAN": -1.12, "HSE06": -1.16, "PBEsol": -1.05}, "initial-state_part_in_r²SCAN_eV": -1.33, "final-state_part_in_r²SCAN_eV": 0.21}, {"from": "free Zr(NMe2)4's Zr bonded to 4 N", "eV": {"r²SCAN": -0.23, "HSE06": -0.25, "PBEsol": -0.2}, "initial-state_part_in_r²SCAN_eV": 0.42, "final-state_part_in_r²SCAN_eV": -0.65}], "in_r²SCAN": {"bader_charge_without_and_with_the_hole_e": [2.46, 2.47], "species'_gain_of_bader_electrons_with_the_hole": 0.65, "correction_for_the_hole's_images_already_included_eV": 2.64}}, {"line": "N 1s", "atom": "N2", "which_is": "N in C2H6NZr, bonded to 2 C and Zr", "atoms_like_it_with_itself": 1, "bond_lengths_ang": {"C": [1.44, 1.45], "Zr": [2.05]}, "height_over_the_clean_face's_outermost_heavy_atom_ang": 2.8, "binding_energy_eV": {"r²SCAN": 401.96, "HSE06": 402.01, "PBEsol": 402.15}, "shifts": [{"from": "free Zr(NMe2)4's N bonded to 2 C and Zr", "eV": {"r²SCAN": -0.88, "HSE06": -0.86, "PBEsol": -0.87}, "initial-state_part_in_r²SCAN_eV": -0.09, "final-state_part_in_r²SCAN_eV": -0.79}], "in_r²SCAN": {"bader_charge_without_and_with_the_hole_e": [-1.33, -1.21], "species'_gain_of_bader_electrons_with_the_hole": 0.26, "correction_for_the_hole's_images_already_included_eV": 2.89}}, {"line": "C 1s", "atom": "C3", "which_is": "C in C2H6NZr, bonded to 3 H and N", "atoms_like_it_with_itself": 2, "bond_lengths_ang": {"H": [1.09, 1.1, 1.1], "N": [1.44]}, "height_over_the_clean_face's_outermost_heavy_atom_ang": 4.0, "binding_energy_eV": {"r²SCAN": 290.03, "HSE06": 290.05, "PBEsol": 290.02}, "shifts": [{"from": "free Zr(NMe2)4's C bonded to 3 H and N (the mean of 8 such atoms, at 290.89 eV in r²SCAN, which lie from 290.81 to 290.98)", "eV": {"r²SCAN": -0.86, "HSE06": -0.86, "PBEsol": -0.84}, "initial-state_part_in_r²SCAN_eV": -0.21, "final-state_part_in_r²SCAN_eV": -0.65}], "in_r²SCAN": {"bader_charge_without_and_with_the_hole_e": [0.45, -0.73], "species'_gain_of_bader_electrons_with_the_hole": 0.18, "range_of_the_like_atoms'_initial-state_shifts_from_this_one_eV": [0.0, 0.19], "correction_for_the_hole's_images_already_included_eV": 3.09}}, {"line": "O 1s", "atom": "O4", "which_is": "surface O bonded to 3 Zr, and to Zr of the species", "atoms_like_it_with_itself": 1, "bond_lengths_ang": {"Zr": [2.09, 2.11, 2.22], "species Zr": [2.74]}, "height_over_the_clean_face's_outermost_heavy_atom_ang": -1.9, "binding_energy_eV": {"r²SCAN": 534.1, "HSE06": 534.09, "PBEsol": 534.28}, "shifts": [{"from": "the substrate's own line", "eV": {"r²SCAN": -0.56, "HSE06": -0.54, "PBEsol": -0.55}, "initial-state_part_in_r²SCAN_eV": -0.5, "final-state_part_in_r²SCAN_eV": -0.06}], "in_r²SCAN": {"bader_charge_without_and_with_the_hole_e": [-1.33, -0.83], "correction_for_the_hole's_images_already_included_eV": 2.34}}, {"line": "Zr 3d5/2", "atom": "Zr5", "which_is": "surface Zr bonded to 6 O", "atoms_like_it_with_itself": 1, "bond_lengths_ang": {"O": [2.05, 2.08, 2.11, 2.12, 2.12, 2.19]}, "height_over_the_clean_face's_outermost_heavy_atom_ang": -1.9, "binding_energy_eV": {"r²SCAN": 186.04, "HSE06": 186.09, "PBEsol": 185.73}, "shifts": [{"from": "the substrate's own line", "eV": {"r²SCAN": -0.06, "HSE06": -0.04, "PBEsol": -0.05}, "initial-state_part_in_r²SCAN_eV": -0.17, "final-state_part_in_r²SCAN_eV": 0.11}], "in_r²SCAN": {"bader_charge_without_and_with_the_hole_e": [2.61, 2.65], "correction_for_the_hole's_images_already_included_eV": 2.28}}, {"line": "Zr 3d5/2", "atom": "Zr6", "which_is": "surface Zr bonded to 6 O", "atoms_like_it_with_itself": 1, "bond_lengths_ang": {"O": [1.98, 2.14, 2.17, 2.17, 2.21, 2.22]}, "height_over_the_clean_face's_outermost_heavy_atom_ang": -1.3, "doubt": "Its energy was slow to settle, probably as electrons drifted into a level that the hole pulls down. So every functional's value may include some or all of that transfer, and a measured line may be split, or lie higher. ", "binding_energy_eV": {"r²SCAN": 186.4, "HSE06": 186.48, "PBEsol": 186.07}, "shifts": [{"from": "the substrate's own line", "eV": {"r²SCAN": 0.29, "HSE06": 0.35, "PBEsol": 0.28}, "initial-state_part_in_r²SCAN_eV": 0.24, "final-state_part_in_r²SCAN_eV": 0.05}], "in_r²SCAN": {"bader_charge_without_and_with_the_hole_e": [2.65, 2.67], "correction_for_the_hole's_images_already_included_eV": 2.33}}, {"line": "O 1s", "atom": "O7", "which_is": "surface O bonded to 2 Zr, and to Zr of the species", "atoms_like_it_with_itself": 1, "bond_lengths_ang": {"Zr": [2.15, 2.17], "species Zr": [2.09]}, "height_over_the_clean_face's_outermost_heavy_atom_ang": -0.3, "binding_energy_eV": {"r²SCAN": 534.43, "HSE06": 534.44, "PBEsol": 534.58}, "shifts": [{"from": "the substrate's own line", "eV": {"r²SCAN": -0.23, "HSE06": -0.2, "PBEsol": -0.24}, "initial-state_part_in_r²SCAN_eV": -0.23, "final-state_part_in_r²SCAN_eV": 0.0}], "in_r²SCAN": {"bader_charge_without_and_with_the_hole_e": [-1.33, -0.81], "correction_for_the_hole's_images_already_included_eV": 2.43}}, {"line": "O 1s", "atom": "O8", "which_is": "surface O bonded to Zr, and to Zr of the species", "atoms_like_it_with_itself": 2, "bond_lengths_ang": {"Zr": [2.03], "species Zr": [1.9]}, "height_over_the_clean_face's_outermost_heavy_atom_ang": 0.6, "binding_energy_eV": {"r²SCAN": 533.81, "HSE06": 533.76, "PBEsol": 534.0}, "shifts": [{"from": "the substrate's own line", "eV": {"r²SCAN": -0.86, "HSE06": -0.88, "PBEsol": -0.83}, "initial-state_part_in_r²SCAN_eV": -0.9, "final-state_part_in_r²SCAN_eV": 0.04}], "in_r²SCAN": {"bader_charge_without_and_with_the_hole_e": [-1.22, -0.75], "range_of_the_like_atoms'_initial-state_shifts_from_this_one_eV": [0.0, 0.17], "correction_for_the_hole's_images_already_included_eV": 2.53}}], "agreement_of_the_functionals": {"shifts_whose_sign_they_agree_on": 8, "shifts_whose_sign_they_disagree_on": 0, "other_shifts_within_0.1_eV_of_zero_in_one_or_more": 1, "their_mean_span": "0.05 eV, or 8% of the shifts' mean size"}, "clean_face's_top_atoms'_binding_energies_in_r²SCAN_eV": ["O bonded to H and 2 Zr, 0.0 Å deep: 535.68", "O bonded to H and 2 Zr, 0.3 Å deep: 536.22", "Zr bonded to 7 O, 1.2 Å deep: 186.55", "O bonded to 3 Zr, 1.2 Å deep: 534.07", "Zr bonded to 6 O, 1.7 Å deep: 185.88", "O bonded to 4 Zr, 2.6 Å deep: 534.58", "Zr bonded to 7 O, 2.0 Å deep: 186.24", "O bonded to 3 Zr, 1.8 Å deep: 534.34", "O bonded to 3 Zr, 2.8 Å deep: 534.17"], "structure": {"about": "In Å, with z along the outward normal. The atoms with lines are numbered, and the rest of the species and the slab's nearest atoms follow.", "cell_ang": [[11.97, 0.0, 0.0], [-4.981, 11.115, 0.0], [0.0, 0.0, 25.0]], "atoms": ["Zr1 0.00 0.00 0.00", "N2 0.38 0.46 1.96", "C3 -0.36 0.34 3.19", "O4 -0.23 -0.46 -2.69", "Zr5 -4.61 1.38 -2.65", "Zr6 -1.55 2.87 -2.13", "O7 0.01 1.75 -1.14", "O8 -1.67 -0.87 -0.24", "C 1.72 1.00 2.16", "H 0.14 -0.32 3.91", "H -0.49 1.32 3.68", "H -1.35 -0.07 2.99", "H 1.69 2.01 2.59", "H 2.25 1.07 1.20", "H 2.32 0.36 2.82", "O -0.54 2.22 -3.70", "O 1.39 -1.21 -0.75", "Zr -2.17 -1.12 -2.20", "O -2.79 1.17 -1.73", "O -6.49 0.76 -2.00", "Zr 1.19 1.08 -2.81", "O -5.69 3.17 -2.36", "O -5.01 1.28 -4.73", "O -4.18 -0.64 -3.08", "O -0.16 4.53 -1.98", "O -3.35 3.00 -3.43", "O -2.68 4.72 -1.67", "Zr 1.00 -2.29 -2.47", "O 2.28 -0.76 -3.40", "O -0.92 -2.94 -2.11", "O -2.17 -1.55 -4.36", "O -3.42 -2.71 -1.71", "O 0.63 -2.42 -4.73", "O -8.98 1.02 -1.71", "O 2.10 3.03 -3.14", "O 1.43 1.16 -4.96", "Zr -3.83 -0.59 -5.22", "Zr -7.73 2.55 -2.41", "Zr -3.68 2.88 -5.57"]}, "run_times": ["the ground state of a slab in VASP, in PBEsol and then r²SCAN and then HSE06, with its answer to a field (133 atoms): 2,742 s on 16 vCPUs (Intel Xeon).", "a core hole of a slab in VASP, in PBEsol and then r²SCAN and then HSE06, 8 runs (133 atoms): 1,745 to 2,489 s each on 16 vCPUs (AMD EPYC, Intel Xeon)."]}